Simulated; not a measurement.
{"material": "amorphous P₁₃S₆₃Se₂₄", "nominal_atomic_percent": {"P": 13.0, "S": 63.0, "Se": 24.0}, "how_its_cells_were_made": "A learned potential (a NEP) cooled 6 melts of about 100 atoms (starting temperature 1200 K) at 0.7 K/ps, under 0.3 GPa, and another, PET-MAD, annealed them. VASP, in r²SCAN+rVV10 without spin, then relaxed each glass's atoms and volume at 0 K. The melts were cooled under a load, which was chosen to bring six trial glasses near their measured densities. So fast a quench leaves more disorder than a real glass has, and the composition may really crystallise or unmix.", "cell": "Number 1 of 6. One cell's values scatter about the glass's.", "atoms_in_the_cell": {"P": 14, "S": 66, "Se": 25}, "structure": {"method": "A learned potential's quench, last relaxed in r²SCAN+rVV10 by our DFT code.", "cubic_cell_side_angstrom": 14.323, "positions_angstrom": {"P": [[2.83, 5.35, 4.23], [11.52, 11.67, 10.2], [8.81, 3.59, 11.37], [6.03, 4.1, 14.19], [12.96, 6.29, 11.9], [9.94, 13.78, 8.31], [5.49, 1.84, 11.97], [4.51, 2.99, 5.87], [11.8, 13.06, 3.73], [11.9, 6.44, 8.77], [1.69, 10.14, 8.84], [0.71, 1.15, 2.78], [13.06, 10.02, 2.87], [6.62, 0.44, 5.49]], "S": [[13.29, 11.11, 1.3], [2.64, 1.59, 2.01], [14.07, 0.52, 1.0], [4.44, 7.92, 12.4], [3.77, 9.72, 8.95], [12.4, 11.52, 8.44], [3.8, 12.48, 7.7], [8.83, 13.98, 0.5], [4.47, 4.0, 4.01], [1.91, 3.88, 10.73], [6.78, 6.35, 3.43], [11.07, 10.21, 11.39], [8.14, 9.43, 4.19], [9.7, 12.87, 10.2], [3.14, 5.15, 13.79], [11.62, 8.1, 7.88], [4.37, 9.43, 1.18], [8.21, 9.59, 8.78], [11.16, 6.34, 10.77], [12.23, 13.63, 12.82], [1.81, 10.4, 3.29], [5.14, 3.69, 11.01], [9.66, 12.94, 3.53], [5.74, 3.67, 7.18], [0.65, 14.21, 4.23], [9.28, 12.31, 1.61], [4.55, 0.99, 5.23], [9.28, 8.64, 5.69], [13.86, 5.67, 9.02], [1.54, 13.15, 12.52], [13.27, 4.64, 12.84], [5.84, 11.31, 11.74], [6.54, 12.94, 4.38], [4.99, 7.07, 10.61], [13.64, 0.92, 8.39], [12.46, 6.84, 1.86], [7.19, 3.14, 1.37], [13.82, 7.46, 0.5], [12.96, 13.07, 11.04], [7.36, 5.72, 13.68], [11.63, 13.84, 5.72], [11.18, 4.59, 7.94], [4.21, 11.13, 6.2], [6.58, 0.15, 7.62], [11.56, 8.52, 2.78], [6.79, 14.25, 0.4], [12.88, 8.07, 13.1], [8.05, 1.55, 4.84], [3.6, 3.4, 9.66], [0.88, 10.09, 10.83], [6.84, 10.92, 13.5], [6.17, 1.4, 1.73], [2.74, 7.07, 13.16], [2.13, 4.96, 6.19], [6.46, 13.05, 10.86], [0.07, 6.97, 10.5], [8.33, 0.94, 8.29], [9.1, 4.75, 13.13], [0.99, 2.09, 11.24], [0.73, 8.91, 7.72], [0.44, 8.93, 3.57], [7.91, 4.74, 4.01], [4.61, 5.32, 0.92], [7.44, 11.3, 7.98], [11.47, 2.33, 14.22], [2.42, 2.93, 6.32]], "Se": [[3.31, 7.35, 3.97], [9.09, 12.23, 6.84], [13.38, 2.15, 10.23], [4.43, 12.29, 4.33], [2.32, 10.27, 1.11], [14.18, 3.22, 3.41], [10.82, 5.16, 5.88], [7.8, 1.69, 12.13], [12.35, 11.06, 4.74], [8.43, 4.95, 6.12], [2.35, 11.04, 12.1], [1.31, 4.86, 2.61], [11.9, 0.81, 1.43], [4.8, 0.19, 10.52], [8.09, 7.91, 2.57], [1.63, 12.33, 8.14], [5.67, 11.22, 1.05], [3.33, 13.96, 13.45], [7.7, 4.53, 9.82], [11.5, 1.74, 5.65], [10.92, 1.13, 12.41], [3.12, 13.8, 1.5], [7.85, 7.99, 7.29], [3.45, 7.51, 9.12], [13.64, 2.2, 6.6]]}}, "density": {"method": "The volume that VASP's r²SCAN+rVV10 gave after the learned potential's quench.", "known_error": "It was about 4% under the measured density in 32 chalcogenide glasses and films.", "g_per_cm3": 2.56}, "thermal_conductivity": {"method": "Calculated by the harmonic theory of Allen and Feldman, in r²SCAN+rVV10 without spin, by our plane-wave PAW DFT code. That relaxed the cell's atoms again at its volume, to 0.003 eV/Å, and found its force constants by perturbation theory, at 300 eV and Γ. They were interpolated to 4×4×4 wavevectors. The long-ranged forces of the Born charges are left out in this cell, where the filled and empty levels at that k-point, which may be a defect's, lie within 0.5 eV, and the levels there are smeared by 0.05 eV. A mode's diffusivity sums its couplings to the others by the heat flux, and we gave that sum's delta function a Gaussian's standard deviation of 0.56 meV, which is four spacings of the lower half of the modes. The modes have Bose–Einstein statistics, and the structure is frozen at every temperature. Anharmonicity, the long free paths of sound waves, any electrons' heat and a film's interfaces are left out.", "known_error": "It usually reads low, and it failed its check on changes. For about 35 chalcogenide glasses and films at room temperature, it gave a median of about 0.75 of the measured value, and 0.6 to 1.15 for eight in ten. Most bulk selenides read about 0.7, as did Ge₂Sb₂Te₅, the best-measured film, while one laboratory's films and two Te-rich glasses mostly read high. It followed the changes among bulk Ge–Ga–Se glasses, but among like tellurides it did worse than assuming none. Other temperatures are unchecked, and many such glasses soften or crystallise below 600 K.", "cautions": ["Some of these results are doubtful; see the notes after them."], "at_300_k_w_per_m_k": 0.139, "along_x_y_and_z_at_300_k_w_per_m_k": [0.139, 0.139, 0.14], "by_temperature_w_per_m_k": {"100 K": 0.124, "150 K": 0.132, "200 K": 0.136, "250 K": 0.138, "300 K": 0.139, "400 K": 0.141, "500 K": 0.141, "600 K": 0.142}, "notes_on_the_results": {"cautions": ["In this cell, some interpolated modes away from Γ are imaginary, and are left out."]}}, "run_times": ["r²SCAN+rVV10 relaxation, perturbation theory and Allen–Feldman sums in our DFT code (105 atoms): 633 s on 16 vCPUs (AMD EPYC)."]}